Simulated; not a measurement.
{"series": "Responses to fields and strains: Hf0.5Zr0.5O2 with 4 X on cation sites, 2 Ge on cation sites and 2 anion vacancies, in a cell of 32 formula units, stress-free", "what_changes": "the element X", "about": "These values are gathered from the members' own records, and the series may have further members that aren't given here. A pair of members is compared in the methods that have both. The methods disagree on it if two put it in opposite orders, each by more than any stated margin, and it's otherwise too close to tell if one is within that margin. Signs are counted likewise. A percentage is null where the mean size is within the margin. Agreement between methods doesn't show that they're right.", "quantities": [{"quantity": "the polar phase's mean static permittivity", "methods_and_checks": ["DFT, for one domain at 0 K, from structures that the learned potential PET-MAD proposed. Each functional has its own relaxations. Against measurements, the static permittivity of stress-free cells in r²SCAN+rVV10 had errors of −31 to +145% (8 values) in HfO2 and its alloys and −11 to +27% (6 values) in ZrO2 and its alloys."], "members": [{"member": "Al", "note": "In r²SCAN+rVV10 and PBEsol the polar cell lies 25% of the way from the pure phase to the monoclinic phase, so its piezoelectric constants can be far from an undistorted one's. In LDA the polar cell would deform if it were wholly free, so its permittivity is only that of a held cell.", "r²SCAN+rVV10": 22.9, "PBEsol": 24.0}, {"member": "Y", "r²SCAN+rVV10": 24.5, "r²SCAN": 25.0, "PBEsol": 26.1, "LDA": 27.8, "HSE06": 24.3}, {"member": "La", "note": "In LDA and HSE06 the polar cell lies 25% of the way from the pure phase to the tetragonal phase, so its piezoelectric constants can be far from an undistorted one's.", "r²SCAN+rVV10": 24.9, "r²SCAN": 25.5, "PBEsol": 25.5, "LDA": 24.7, "HSE06": 24.4}, {"member": "Gd", "r²SCAN+rVV10": 23.6, "r²SCAN": 24.2, "PBEsol": 25.0, "LDA": 24.1, "HSE06": 23.3}]}, {"quantity": "the polar phase's e33, in C/m²", "methods_and_checks": ["DFT, for one domain at 0 K, from structures that the learned potential PET-MAD proposed. Each functional has its own relaxations. Signs are for an axis along the polarisation, as counted from the fluorite structure. This quantity wasn't checked against measurements in HfO2 or ZrO2."], "members": [{"member": "Al", "note": "In r²SCAN+rVV10 and PBEsol the polar cell lies 25% of the way from the pure phase to the monoclinic phase, so its piezoelectric constants can be far from an undistorted one's. In LDA the polar cell would deform if it were wholly free."}, {"member": "Y", "r²SCAN": -1.01, "PBEsol": -1.19, "LDA": -1.91, "HSE06": -0.94}, {"member": "La", "note": "In LDA and HSE06 the polar cell lies 25% of the way from the pure phase to the tetragonal phase, so its piezoelectric constants can be far from an undistorted one's.", "PBEsol": -0.42, "LDA": -0.38, "HSE06": -0.5}, {"member": "Gd", "r²SCAN": -0.55, "PBEsol": -0.6, "LDA": -0.7}]}, {"quantity": "the polar phase's d33 with its plane clamped, in pm/V", "methods_and_checks": ["DFT, for one domain at 0 K, from structures that the learned potential PET-MAD proposed. Each functional has its own relaxations. Signs are for an axis along the polarisation, as counted from the fluorite structure. This quantity wasn't checked against measurements in HfO2 or ZrO2."], "members": [{"member": "Al", "note": "In r²SCAN+rVV10 and PBEsol the polar cell lies 25% of the way from the pure phase to the monoclinic phase, so its piezoelectric constants can be far from an undistorted one's. In LDA the polar cell would deform if it were wholly free.", "PBEsol": -5.54}, {"member": "Y", "r²SCAN": -3.02, "PBEsol": -3.93, "LDA": -7.55, "HSE06": -2.77}, {"member": "La", "note": "In LDA and HSE06 the polar cell lies 25% of the way from the pure phase to the tetragonal phase, so its piezoelectric constants can be far from an undistorted one's.", "r²SCAN": -1.69, "PBEsol": -1.35, "LDA": -1.01, "HSE06": -1.73}, {"member": "Gd", "r²SCAN": -1.67, "PBEsol": -1.82, "LDA": -1.97, "HSE06": -1.48}]}, {"quantity": "the tetragonal phase's mean static permittivity", "methods_and_checks": ["DFT, for one domain at 0 K, from structures that the learned potential PET-MAD proposed. Each functional has its own relaxations. Against measurements, the static permittivity of stress-free cells in r²SCAN+rVV10 had errors of −31 to +145% (8 values) in HfO2 and its alloys and −11 to +27% (6 values) in ZrO2 and its alloys."], "members": [{"member": "Al", "note": "In every method the tetragonal cell has distorted with the cell's own period, and only 51 to 56% of the Hf and Zr that could have eight bonds keep them. That can halve its permittivity.", "r²SCAN+rVV10": 24.3, "r²SCAN": 25.4, "PBEsol": 26.0, "LDA": 24.3, "HSE06": 25.1}, {"member": "Y", "note": "In r²SCAN+rVV10, r²SCAN and HSE06 the tetragonal cell has distorted with the cell's own period, and only 67 to 77% of the Hf and Zr that could have eight bonds keep them. That can halve its permittivity.", "r²SCAN+rVV10": 33.5, "r²SCAN": 34.9, "PBEsol": 37.0, "LDA": 32.3, "HSE06": 32.0}, {"member": "La", "note": "In every method the tetragonal cell has distorted with the cell's own period, and only 21 to 62% of the Hf and Zr that could have eight bonds keep them. That can halve its permittivity. The tetragonal phase's ions don't respond linearly to fields of ±1 MV/cm in r²SCAN+rVV10, so its linear values may hold only for much smaller ones. The tetragonal phase's atoms moved further after its cell was relaxed, which leaves a stress of 0.4 GPa in r²SCAN+rVV10.", "r²SCAN+rVV10": 27.3, "PBEsol": 37.5, "LDA": 38.6, "HSE06": 24.9}, {"member": "Gd", "note": "In r²SCAN+rVV10, r²SCAN and HSE06 the tetragonal cell has distorted with the cell's own period, and only 56 to 77% of the Hf and Zr that could have eight bonds keep them. That can halve its permittivity.", "r²SCAN+rVV10": 35.2, "r²SCAN": 33.3, "PBEsol": 37.5, "LDA": 32.1, "HSE06": 31.0}], "agreement": {"margin": 0.3, "all methods": {"on_each_member's_sign": {"agree": 4, "disagree": 0}, "on_each_pair's_order": {"agree": 2, "disagree": 3, "too_close_to_tell": 1}}, "PBEsol against r²SCAN+rVV10": {"on_each_member's_sign": {"agree": 4, "disagree": 0}, "on_each_pair's_order": {"agree": 4, "disagree": 1, "too_close_to_tell": 1}, "mean_difference": 4.42, "mean_absolute_difference_as_percent_of_the_mean_size": 14.7, "mean_absolute_difference_in_changes_between_members_as_percent_of_their_mean_size": 68.6}, "LDA against r²SCAN+rVV10": {"on_each_member's_sign": {"agree": 4, "disagree": 0}, "on_each_pair's_order": {"agree": 3, "disagree": 2, "too_close_to_tell": 1}, "mean_difference": 1.75, "mean_absolute_difference_as_percent_of_the_mean_size": 13.0, "mean_absolute_difference_in_changes_between_members_as_percent_of_their_mean_size": 114.1}, "HSE06 against r²SCAN+rVV10": {"on_each_member's_sign": {"agree": 4, "disagree": 0}, "on_each_pair's_order": {"agree": 4, "disagree": 1, "too_close_to_tell": 1}, "mean_difference": -1.83, "mean_absolute_difference_as_percent_of_the_mean_size": 7.4, "mean_absolute_difference_in_changes_between_members_as_percent_of_their_mean_size": 40.9}, "r²SCAN against r²SCAN+rVV10": {"on_each_member's_sign": {"agree": 3, "disagree": 0}, "on_each_pair's_order": {"agree": 2, "disagree": 1}, "mean_difference": 0.2, "mean_absolute_difference_as_percent_of_the_mean_size": 4.7, "mean_absolute_difference_in_changes_between_members_as_percent_of_their_mean_size": 30.3}}}, {"quantity": "the monoclinic phase's mean static permittivity", "methods_and_checks": ["DFT, for one domain at 0 K, from structures that the learned potential PET-MAD proposed. Each functional has its own relaxations. Against measurements, the static permittivity of stress-free cells in r²SCAN+rVV10 had errors of −31 to +145% (8 values) in HfO2 and its alloys and −11 to +27% (6 values) in ZrO2 and its alloys."], "members": [{"member": "Al", "r²SCAN+rVV10": 19.0, "r²SCAN": 18.8, "PBEsol": 20.7, "LDA": 18.9, "HSE06": 17.7}, {"member": "Y", "r²SCAN+rVV10": 17.8, "r²SCAN": 18.2, "PBEsol": 18.6, "LDA": 17.7, "HSE06": 17.6}, {"member": "La", "r²SCAN+rVV10": 20.1, "r²SCAN": 20.7, "PBEsol": 21.2, "LDA": 20.0, "HSE06": 20.0}, {"member": "Gd", "note": "Its own record lists a doubt. In r²SCAN+rVV10 the monoclinic cell would deform if it were wholly free, so its permittivity is only that of a held cell. The other methods weren't tested for that.", "PBEsol": 19.0, "LDA": 18.0, "HSE06": 18.1}]}]}